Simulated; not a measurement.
{"formula": "ZnSiAsP", "space_group": "Cc", "property": "point defect", "of": {"defect": "Al on Zn's site"}, "method": {"name": "r²SCAN supercell at one k-point, searched from several starting structures in PBEsol, corrected for its size, and set against HSE06's band edges", "program": "VASP 6.6.1, with our DFT code for the band edges and the permittivity, and pydefect 0.10.1 for the correction"}, "notes": ["Charges from +1 to −1 were calculated, in a supercell of 48 atoms whose images lie 10.2 Å apart. There, at one mean-value k-point, away from Γ, VASP relaxed nine defect structures with PBEsol, and then, with r²SCAN, the best at each charge that the defect held. A relaxation stops, often at its first step in the second functional, once it is predicted to gain under 4 meV more in the first or 8 meV in the second, and that gain is counted. One that runs out of steps may have up to 50 meV left. The size correction (after Kumagai and Oba) uses a static permittivity of 11.8 to 12.0 by axis.", "Only the nearest neighbours are listed, so longer bonds may be left out.", "The remaining notes are on the crystal's structure and ground state.", "The gap in r²SCAN is typically 20 to 30% too narrow, by our tests."], "structure": {"cell": {"a": 7.771, "b": 7.766, "c": 6.576, "beta": 125.75}, "sites": [["Zn", "4a", 0, 0.1338, 0], ["Si", "4a", 0.0137, 0.3803, 0.4998], ["As", "4a", 0.1403, 0.1307, 0.7499], ["P", "4a", 0.1256, 0.3842, 0.2502]], "relaxed_in": "r²SCAN", "starting_structure": "a calculated one from the Open Quantum Materials Database"}, "values": {"host_band_gap_eV": 1.81, "stable_charges": [1, 0], "transition_levels": [{"charges": "+1/0", "above_valence_band_eV": 1.77, "below_conduction_band_eV": 0.04, "kind": "shallow donor"}], "formation_energy_with_fermi_level_at_valence_band_top_eV": {"+1": -0.56, "0": 1.22, "-1": 3.46}, "formation_energy_with_fermi_level_in_mid_gap_eV": 0.35, "growth_for_these_energies": {"favours_the_defect": "most", "chemical_potentials_from_elements_at_0_K_eV": {"Al": -1.0, "Zn": -0.62}, "in_equilibrium_with": ["solid ZnSiAs₂ from the Materials Project", "solid AlAs from the Materials Project", "solid SiAs (structure by analogy)"]}}, "ground_state": {"method": "r²SCAN", "program": "our DFT code", "energy_above_hull_meV_per_atom": 4, "magnetic_order": "none"}, "notes_on_the_results": {"notes": ["Aligned by the mean electrostatic potential, HSE06's valence-band top lies 0.27 eV below r²SCAN's, and its conduction-band bottom 0.11 eV above r²SCAN's, whose gap is 1.43 eV with the supercell's settings. Unless it is said below, a deep level stays put while those edges move, so its depth changes by that edge's shift.", "The level (+1/0) is shallow: no deeper state of its electron was found by a search that began in PBEsol, and a hydrogen-like model with a calculated band mass of 0.37 free-electron masses binds it by roughly 0.035 eV. No negative state was found to be stable in the gap (though the crossing (+1/−1) lies only 0.20 eV inside the conduction band).", "At a charge of +1, it has 2 P at 2.40 Å and 2 As at 2.47 Å, where Zn had 2 P at 2.36 Å and 2 As at 2.45 Å.", "At a charge of −1 it or the atoms near it can rearrange, but the best such structure that was found misses being stable by 0.43 eV where it comes nearest: it has 2 P at 2.36 to 2.40 Å, 2 As at 2.47 to 2.60 Å and 1 Si at 2.57 Å, where Zn had 2 P at 2.36 Å and 2 As at 2.45 Å, and lies 0.3 Å off the site, and one Si atom has moved 1.1 Å towards the defect's site.", "These energies put the crystal 4 meV per atom above its competing phases of other formulas, which is within the functional's error, so it is taken as level with them, which narrows the chemical potentials' range or fixes them.", "At a charge of −1 the extra electrons spread widely from each of the search's usual starting structures that settled in PBEsol, whose conduction band lies too low. So three distorted starting structures were relaxed again at a k-point where that band lies 0.43 eV higher. The lowest structure that kept those electrons localised was relaxed in r²SCAN at the usual k-point, and kept them there too.", "With the Fermi level less than 0.56 eV above the valence-band top its energy is below zero, so it would form until it had pushed the Fermi level back."], "on_the_method": {"known_error": "Twenty donors' levels were 0.15 eV from measured ones on average, but the seven deeper than 0.1 eV were 0.4 off and the worst 1.4; formation energies were 0.5 eV off for Schottky and Frenkel pairs, nearly all in halides, and a like calculation of neutral oxygen vacancies was 0.8 eV off."}}, "run_times": {"this_property": ["Our DFT code, r²SCAN single point (8 atoms, 60 k-points): 10 s on 4 vCPUs (AMD EPYC).", "Our DFT code, HSE06 single point with band energies (8 atoms, 100 k-points, bands at 3 k-points): 83 s on 16 vCPUs (AMD EPYC).", "Our DFT code, r²SCAN single point with band energies (8 atoms, 128 k-points, bands at 4 k-points): 17 s on 4 vCPUs (AMD EPYC).", "Our DFT code, r²SCAN DFPT Γ-point phonons, permittivity and Born charges with their ground state (8 atoms, 128 k-points, 432-point k-mesh for the density and further k-points of its own for the field's response): 75 s on 16 vCPUs (AMD EPYC).", "pydefect, finite-size charge corrections, 9 runs: 2 to 3 s each on 4 vCPUs (AMD EPYC), summing to 20 s.", "Its runs, timed or not, include those on the perfect crystal, and any on an element, but not those behind its hull of competing phases."]}}